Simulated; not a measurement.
{"formula": "CaGa2O(BO3)2", "space_group": "R32", "property": "Bader charges", "method": {"name": "r²SCAN, with Bader's analysis of the density", "program": "our DFT code", "known_error": "In our tests on over 100 crystals, our DFT code's and VASP's mean charges of an element differed by 0.01 e in the median, and by about 0.3 e at most, in perchlorates, where our DFT code's match a calculation with all the electrons."}, "notes": ["Sites are numbered by element in the order of the structure's list, and are given only where an element's atoms differ by 0.05 e or more.", "A Bader charge is not an oxidation state: in a salt it's usually smaller, and in an alloy it also counts how the atoms share the space.", "Our own script averages the atoms' charges, and gives any maximum of the density on a bond between two like atoms of a non-metal or metalloid to those atoms.", "The remaining notes are on the crystal's structure and ground state.", "The gap in r²SCAN is typically 20 to 30% too narrow, by our tests."], "values": {"mean_charges_e": {"Ca": 1.66, "Ga": 2.01, "B": 2.42, "O": -1.5}, "charges_of_unlike_sites_e": {"O1": -1.35, "O2": -1.53}, "mean_basin_volumes_Å3": {"Ca": 12.1, "Ga": 9.0, "B": 1.7, "O": 17.1}}, "structure": {"cell": {"a": 4.85, "c": 24.282}, "sites": [["Ca", "3a", 0, 0, 0], ["Ga", "6c", 0, 0, 0.4282], ["B", "6c", 0, 0, 0.2688], ["O", "3b", 0, 0, 0.5], ["O", "18f", 0.0198, 0.2923, 0.2708]], "relaxed_in": "r²SCAN", "starting_structure": "a calculated one, made by putting other elements into a structure from the Materials Project or the Crystallography Open Database and relaxing it with the learned potential PET-OMat"}, "ground_state": {"method": "r²SCAN", "program": "our DFT code", "energy_above_hull_meV_per_atom": 47, "magnetic_order": "none"}, "notes_on_the_results": {"notes": ["The basins leave out 7% of the cell, where the density is under 0.001 electrons per bohr³."]}, "run_times": {"this_property": ["Our DFT code, r²SCAN single point with Bader charges (12 atoms, 256 k-points): 19 s on 4 vCPUs (AMD EPYC)."]}}